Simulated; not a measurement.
{"what": "The passage of one Ni atom through monolayer 1T-TiS₂ with no defect.", "series": ["Metals through monolayer 1T-TiS₂ with no defect (the metal changes)", "Ni through openings in monolayer 1T-TiS₂ (the opening changes)", "Ni through sheets with no defect (the sheet changes)"], "method": "Plane-wave PAW DFT in our DFT code, with a smooth cutoff about 480 eV, Gaussian smearing of 0.05 eV, a dipole correction and a search for lower electronic states at each minimum and top. Structures, and every value that names no other method, are from r²SCAN+rVV10 on a shifted 2×2 k-mesh, at its own lattice constant. The values of HSE06+rVV10, rev-vdW-DF2, RPBE are single points at those structures, and not their own minima or saddles. HSE06's rVV10 has our DFT code's own fitted damping. RPBE has no dispersion. Each value under energies includes the change that r²SCAN+rVV10 gave on a shifted 4×4 k-mesh. The periodic cell is neutral, with one guest, and the sheet free-standing, with no substrate, metal film or field. Energies are static, with no zero-point or thermal terms, and with collinear spin and no spin–orbit coupling.", "search": "The learned potential PET-MAD-S 1.6 proposed the structures: it dropped the atom on up to ten spots of each face (or of one, where they're alike) and put it at 16 random places in the sheet, all within 2.3 Å of the cell's middle, and relaxed 6 ways through, of which 1 had its minima relaxed in DFT. The minima and tops given here were then relaxed in r²SCAN+rVV10, with every atom free and the cell fixed, the tops by a climbing elastic band. The atom was also dropped on any of the usual sites that those lacked in r²SCAN+rVV10 itself. The path is the lowest over all those hops, which may be joined through copies by symmetry. Hops that looked far lower than the highest weren't climbed. No path was tried on which the atom stays behind in place of one of the sheet's, so a lower route may exist.", "lab_check": "The barriers are unchecked, as we found no measured one for a metal's passage through a known opening. Against related measurements, mostly on supported sheets or bulk crystals, r²SCAN+rVV10 missed two of our marks. Taking a top under the free atom's energy plus 0.3 eV as passable, it gave 4 of 5 reported outcomes (3 of them inferred with DFT's help), but not the only one that was blocked, Au at bilayer silica. For K on graphene it gave a binding 46% (0.46 eV) stronger, and a height just over 7% lower, than those on graphite, against marks of 25% and 7%. It met our marks on 6 bond lengths in graphene's holes (1.2% off on average; 4 are EXAFS fits of N-doped carbon powders) and on adatoms' sites and magnetism (5 of 6 right, but not Co's site).", "known_errors": "The search can miss a lower path or minimum. A second one, with other random starts and twice the effort, moved 5 of 58 random cases' barriers by over 0.1 eV: one down by 0.4 eV (53%), and four up by 8 to 14%. Another learned potential led DFT to a barrier over 0.1 eV lower in 2 of 27 (by 4 to 5%), and to such a deeper minimum in 1 of 28 (by 7% of its binding). Cells about twice as large moved 10 barriers by 0.05 eV on average (1.5% of their mean, but 45% of the smallest), and their binding energies by up to 7%, though the cases that depend most on the k-mesh weren't among them. In 4 cases VASP, on the same structures, differed by up to 0.02 eV in the barrier (at most 8%) and up to 0.13 eV in the binding energy (29% of that one).", "definitions": "A minimum counts if the guest has pulled none of the sheet's atoms from its place, or else only where no other was found. A landing is the lowest such one that an atom dropped from that side relaxed into, which can lie within the sheet, or at which the proposed paths stopped at over 1.9 Å from the middle on that side, if the way from there has the same top. A barrier is the path's top over that landing, so it leaves out the energy to get away again afterwards. The binding energy is the free atom's and the empty sheet's, less that of the deepest minimum that counts, which needn't lie on the path. A height is over the sheet's middle plane, as that lies about the atom. The solid metal is fcc Ni.", "empty_sheet": {"cell": "Ti16S32", "unstrained_lattice_constant_A": 3.411, "faces_are_alike": true, "widest_straight_channel_radius_to_the_nuclei_A": 1.14, "cell_moment_muB": {"r²SCAN+rVV10": 0.0, "HSE06+rVV10": 0.0, "rev-vdW-DF2": 0.0, "RPBE": 0.0}, "work_function_of_the_upper_face_eV": 5.98}, "free_atom_moment_muB": {"r²SCAN+rVV10": 2.0, "HSE06+rVV10": 2.0, "rev-vdW-DF2": 2.0, "RPBE": 2.0}, "energies": {"barrier_from_above_eV": {"r²SCAN+rVV10": 2.14, "HSE06+rVV10": 2.07, "rev-vdW-DF2": 1.97, "RPBE": 2.05}, "binding_energy_eV": {"r²SCAN+rVV10": 4.63, "HSE06+rVV10": 3.53, "rev-vdW-DF2": 4.78, "RPBE": 4.0}, "top_over_the_free_atom_eV": {"r²SCAN+rVV10": -2.49, "HSE06+rVV10": -1.46, "rev-vdW-DF2": -2.8, "RPBE": -1.95}, "deepest_minimum_over_the_solid_metal_eV": {"r²SCAN+rVV10": 0.22}, "top_over_the_solid_metal_eV": {"r²SCAN+rVV10": 2.36}}, "agreement": {"barrier_from_above": "The 4 functionals span 0.17 eV (8% of r²SCAN+rVV10's value), and agree on the sign.", "binding_energy": "The 4 functionals span 1.25 eV (27% of r²SCAN+rVV10's value), and agree on the sign.", "top_over_the_free_atom": "The 4 functionals span 1.34 eV (54% of r²SCAN+rVV10's value), and agree on the sign."}, "rates": {"about": "log₁₀ of the passages a second of an atom at the upper landing, by Arrhenius's law with an assumed, and not calculated, attempt frequency of 10¹³ per second. It leaves out getting away on the far side, and the atom's leaving by easier ways.", "at_100_C": {"r²SCAN+rVV10": -15.9, "HSE06+rVV10": -15.0, "rev-vdW-DF2": -13.6, "RPBE": -14.7, "spread_in_decades": 2.3}, "at_400_C": {"r²SCAN+rVV10": -3.0, "HSE06+rVV10": -2.5, "rev-vdW-DF2": -1.7, "RPBE": -2.3, "spread_in_decades": 1.3}}, "landing_from_above": {"height_A": 1.79, "nearest_neighbours_A": {"S": [2.1, 2.1, 2.11], "Ti": [2.68, 2.69, 2.69]}, "guest_hirshfeld_moment_muB": 0.0, "guest_bader_charge_e": 0.35, "largest_move_of_a_sheet_atom_A": 0.13, "cell_moment_muB": {"r²SCAN+rVV10": 0.0, "HSE06+rVV10": 0.0, "rev-vdW-DF2": 0.0, "RPBE": 0.0}, "work_function_of_the_upper_face_eV": 5.72}, "top_of_the_path": {"height_A": 0.17, "nearest_neighbours_A": {"S": [2.06, 2.25], "Ti": [2.28, 2.28, 2.44]}, "guest_hirshfeld_moment_muB": 0.0, "guest_bader_charge_e": 0.08, "sheet_bonds_opened": ["S–Ti from 2.42 to 3.57 Å", "S–Ti from 2.45 to 3.57 Å"], "largest_move_of_a_sheet_atom_A": 0.91, "cell_moment_muB": {"r²SCAN+rVV10": 0.0, "HSE06+rVV10": 0.0, "rev-vdW-DF2": 0.0, "RPBE": 0.0}, "work_function_of_the_upper_face_eV": 6.02, "energy_of_bending_the_sheet_alone_eV": 1.95}, "path": {"about": "From above to below, in r²SCAN+rVV10, without the finer mesh. Energies count from the landing from above, and the images' include the smearing's entropy.", "steps": [{"minimum_eV": 0.0, "height_A": 1.79, "nearest_neighbours_A": {"S": [2.1, 2.1, 2.11], "Ti": [2.68, 2.69, 2.69]}}, {"hop": "not climbed, as it looked far lower than the highest"}, {"minimum_eV": 0.28, "height_A": 0.97, "nearest_neighbours_A": {"S": [2.14, 2.14, 2.15, 2.27], "Ti": [2.46, 2.46, 2.46]}}, {"hop": "climbed", "top_eV": 2.15, "images_height_A": [0.97, 0.89, 0.72, 0.17, -0.35, -0.67, -0.9, -0.97], "images_eV": [0.28, 0.59, 1.24, 2.15, 1.67, 0.99, 0.39, 0.28], "images_cell_moment_muB": [0, 0, 0, 0, 0, 0, 0, 0]}, {"minimum_eV": 0.28, "height_A": -0.97, "nearest_neighbours_A": {"S": [2.14, 2.14, 2.15, 2.27], "Ti": [2.46, 2.46, 2.46]}}, {"hop": "not climbed, as it looked far lower than the highest"}, {"minimum_eV": 0.0, "height_A": -1.79, "nearest_neighbours_A": {"S": [2.1, 2.1, 2.11], "Ti": [2.68, 2.69, 2.69]}}]}, "structures": {"about": "Cartesian positions in Å, from r²SCAN+rVV10, of the guest and of 24 of the sheet's atoms about its way.", "cell": [[13.645, 0.0, 0.0], [-6.822, 11.817, 0.0], [0.0, 0.0, 17.0]], "empty": ["Ti -0.84 1.50 0.00", "S 0.86 0.50 1.41", "S -0.86 -0.50 -1.41", "S -0.86 3.44 1.41", "S -2.55 2.47 -1.41", "Ti 2.57 -4.41 0.00", "Ti 0.84 -1.50 0.00", "S 2.55 -2.47 1.41", "S 0.86 -3.44 -1.41", "Ti 2.54 1.45 0.00", "S 4.26 0.49 1.41", "S 2.56 -0.49 -1.41", "Ti 0.87 4.46 0.00", "S 2.56 3.45 1.41", "S 0.85 2.45 -1.41", "Ti 4.28 -1.45 0.00", "S 4.27 2.47 -1.41", "Ti -4.28 1.45 0.00", "S -2.56 0.49 1.41", "S -4.26 -0.49 -1.41", "Ti -0.87 -4.46 0.00", "Ti -2.54 -1.45 0.00", "S -0.85 -2.45 1.41", "S -2.56 -3.45 -1.41"], "landing_from_above": ["Ni -0.85 -0.49 1.83", "Ti -0.85 1.50 0.03", "S 0.95 0.54 1.48", "S -0.85 -0.49 -1.37", "S -0.85 3.46 1.42", "S -2.54 2.46 -1.40", "Ti 2.56 -4.43 0.00", "Ti 0.87 -1.49 0.03", "S 2.57 -2.47 1.42", "S 0.86 -3.43 -1.40", "Ti 2.55 1.47 -0.03", "S 4.28 0.49 1.39", "S 2.55 -0.50 -1.40", "Ti 0.86 4.45 0.00", "S 2.57 3.46 1.39", "S 0.84 2.46 -1.40", "Ti 4.27 -1.46 0.00", "S 4.26 2.46 -1.43", "Ti -4.27 1.47 -0.03", "S -2.65 0.54 1.48", "S -4.25 -0.50 -1.40", "Ti -0.86 -4.44 -0.03", "Ti -2.57 -1.48 0.03", "S -0.85 -2.56 1.48", "S -2.56 -3.43 -1.40"], "top_of_the_path": ["Ni 0.46 0.27 0.34", "Ti -1.18 1.76 -0.21", "S 1.30 0.75 2.16", "S -0.79 -0.46 -1.39", "S -0.95 3.48 1.35", "S -2.73 2.57 -1.60", "Ti 2.62 -4.52 -0.05", "Ti 0.94 -1.90 -0.20", "S 2.54 -2.57 1.35", "S 0.86 -3.65 -1.60", "Ti 2.57 1.48 0.45", "S 4.44 0.39 1.53", "S 2.55 -0.42 -1.22", "Ti 0.86 4.47 -0.03", "S 2.56 3.65 1.53", "S 0.91 2.42 -1.22", "Ti 4.29 -1.48 -0.02", "S 4.22 2.44 -1.30", "Ti -4.41 1.46 -0.06", "S -2.56 0.56 1.33", "S -4.26 -0.50 -1.44", "Ti -0.93 -4.54 -0.05", "Ti -2.49 -1.43 0.00", "S -0.79 -2.50 1.33", "S -2.57 -3.45 -1.44"]}, "run_times": ["relaxation with r²SCAN+rVV10 in our DFT code (3 atoms): 6 s on 8 vCPUs (AMD EPYC).", "starting structures, relaxed by the learned potential PET-MAD-S 1.6 (48 atoms): 31 s on 4 vCPUs (AMD EPYC).", "r²SCAN+rVV10 relaxations in our DFT code, with searches for lower electronic states, 8 runs (48 to 49 atoms): 81 to 631 s each on 16 vCPUs (AMD EPYC, Intel Xeon).", "a search for resting places and paths, by the learned potential PET-MAD-S 1.6 (49 atoms): 545 s on 8 vCPUs (AMD EPYC).", "r²SCAN+rVV10 climbing elastic band in our DFT code, with a search for lower electronic states at its top (49 atoms): 510 s on 16 vCPUs (Intel Xeon).", "single points in our DFT code, with searches for lower electronic states, by r²SCAN+rVV10, rev-vdW-DF2, RPBE, 4 runs (1 to 49 atoms): 107 to 669 s each on 16 vCPUs (AMD EPYC).", "HSE06+rVV10 single point in our DFT code, started from r²SCAN+rVV10's, with searches for lower electronic states, 4 runs (1 to 49 atoms): 30 to 49 s each on one H200.", "single points in our DFT code, with searches for lower electronic states, by r²SCAN+rVV10 (48 atoms): 157 s on 16 vCPUs (AMD EPYC).", "r²SCAN+rVV10 relaxation of the solid metal in our DFT code (1 atoms): 8 s on 8 vCPUs (AMD EPYC)."]}